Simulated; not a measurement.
{"formula": "HfTi2Ni2Pd2As4", "space_group": "Pm", "property": "electric field gradients and quadrupole couplings", "method": {"name": "r²SCAN", "program": "our DFT code", "known_error": "In our tests on 74 crystals, 83 quadrupole couplings of various elements lay typically 10% from the measured ones, and within 25% four times in five, though small ones can be far off."}, "notes": ["The gradients are for atoms at rest. Vzz is the tensor's principal value of largest size. A coupling is the size of eQVzz/h, for the isotope's tabulated quadrupole moment Q (Stone, IAEA, INDC(NDS)-0833, 2021). A site's number counts its element's sites in the structure's order.", "Spin–orbit coupling is left out, which can move the gradients at and beside Hf. In our tests it moved some heavy elements' by next to nothing, and Bi's in Bi₂Se₃ by over half."], "caution": "Some of these results are doubtful; see the notes after them.", "structure": {"cell": {"a": 6.374, "b": 3.738, "c": 7.434, "beta": 91.8}, "sites": [["Hf", "1a", 0, 0, 0], ["Ti", "1a", 0.4999, 0, 0.1225], ["Ti", "1b", 0.9258, 0.5, 0.6249], ["Ni", "1b", 0.3113, 0.5, 0.8731], ["Ni", "1b", 0.8308, 0.5, 0.2524], ["Pd", "1a", 0.0963, 0, 0.3772], ["Pd", "1a", 0.6074, 0, 0.7341], ["As", "1a", 0.2125, 0, 0.695], ["As", "1a", 0.6975, 0, 0.4169], ["As", "1b", 0.2348, 0.5, 0.1879], ["As", "1b", 0.7001, 0.5, 0.9463]], "relaxed_in": "r²SCAN", "starting_structure": "a calculated one from the Open Quantum Materials Database"}, "values": {"sites": {"Hf": {"Vzz_1e21_V_per_m2": -6.35, "asymmetry": 0.06, "isotope": "177Hf", "quadrupole_coupling_size_MHz": 518, "highest_NQR_line_MHz": 111}, "Ti1": {"Vzz_1e21_V_per_m2": -1.4, "asymmetry": 0.3, "isotope": "49Ti", "quadrupole_coupling_size_MHz": 8.39, "highest_NQR_line_MHz": 1.78}, "Ti2": {"Vzz_1e21_V_per_m2": 2.7, "asymmetry": 0.78, "isotope": "49Ti", "quadrupole_coupling_size_MHz": 16.1, "highest_NQR_line_MHz": 3.24}, "Ni1": {"Vzz_1e21_V_per_m2": 0.83, "asymmetry": 0.34, "isotope": "61Ni", "quadrupole_coupling_size_MHz": 3.25, "highest_NQR_line_MHz": 1.65}, "Ni2": {"Vzz_1e21_V_per_m2": 3.35, "asymmetry": 0.22, "isotope": "61Ni", "quadrupole_coupling_size_MHz": 13.1, "highest_NQR_line_MHz": 6.61}, "Pd1": {"Vzz_1e21_V_per_m2": null}, "Pd2": {"Vzz_1e21_V_per_m2": null}, "As1": {"Vzz_1e21_V_per_m2": 2.86, "asymmetry": 0.38, "Vzz_axis": "towards a neighbouring Pd", "isotope": "75As", "quadrupole_coupling_size_MHz": 21.5, "highest_NQR_line_MHz": 11.0}, "As2": {"Vzz_1e21_V_per_m2": 11.6, "asymmetry": 0.98, "isotope": "75As", "quadrupole_coupling_size_MHz": 87.3, "highest_NQR_line_MHz": 50.2}, "As3": {"Vzz_1e21_V_per_m2": 10.0, "asymmetry": 0.05, "Vzz_axis": "at 14° to its shortest bond (to Ni)", "isotope": "75As", "quadrupole_coupling_size_MHz": 75.5, "highest_NQR_line_MHz": 37.8}, "As4": {"Vzz_1e21_V_per_m2": 6.36, "asymmetry": 0.13, "Vzz_axis": "towards a neighbouring Ni", "isotope": "75As", "quadrupole_coupling_size_MHz": 47.8, "highest_NQR_line_MHz": 24.0}}}, "ground_state": {"method": "r²SCAN", "program": "our DFT code", "energy_above_hull_meV_per_atom": 36, "magnetic_order": "none"}, "notes_on_the_results": {"notes": ["In 10²¹ V/m², Vzz comes out as −4.18 (asymmetry 0.25) at Pd1 and −4.32 (asymmetry 0.69) at Pd2. That isn't given as a value, since it's what is left of large parts that cancel, on which our codes have disagreed.", "By Löwdin's projections, As2's p orbital along the axis of Vzz holds 1.19 electrons, and the two across it 1.32 each on average; As3's p orbital along the axis of Vzz holds 1.23 electrons, and the two across it 1.32 each on average; As4's p orbital along the axis of Vzz holds 1.29 electrons, and the two across it 1.32 each on average. These counts move charge from anions to cations, so they compare only between sites with like neighbours, and to about 0.03 electron. In our tests an imbalance of under 0.2 electron followed the gradient poorly.", "The gradient at Ni1 and Ni2 is less sure than the known error says. In our repeats of gradients over 0.3 × 10²¹ V/m² that passed our other checks, our DFT code's and VASP's sizes differed by over a quarter at 17 of 48 sites of Ni and 12 of 44 of Ir, against 4% of all others.", "At Hf, Ti1, Ti2, Ni1 and Ni2, a coarser mesh of k-points may change the gradient by up to a quarter, or by 0.04 × 10²¹ V/m² where it is small.", "Where the asymmetry is near 1, Vzz's sign and axis say little."]}, "run_times": {"this_property": ["Our DFT code, r²SCAN single point with electric field gradients, 2 runs (11 atoms): 35 s (480 k-points) and 49 s (1,008 k-points) on 16 vCPUs.", "Our DFT code, r²SCAN single point (11 atoms, 480 k-points): 27 s on 16 vCPUs (AMD EPYC).", "Together these used 30 vCPU-minutes."]}}